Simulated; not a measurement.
{"formula": "Ba2ZnB6O12", "space_group": "P-1", "property": "Raman spectrum", "method": {"name": "harmonic modes at Γ, from force constants, Born charges and Raman tensors by perturbation theory in r²SCAN, with Placzek's formula for a powder's areas at 532 nm and 300 K, off resonance", "program": "The DFT code, with our own scripts for the modes, their symmetries and their areas", "known_error": "In our tests on 40 insulators, half of 110 measured Raman lines were met within 1.4%, and nine in ten within 7%; the line of largest area was the one that is measured strongest in 8 of 10 crystals (whose spectra we took from memory), and no efficiency was set against a measured one."}, "notes": ["Strongest means of largest area. Widths aren't calculated, and a narrow line may stand taller.", "Only a few kinds of bond are examined in naming a mode's motion, so it may also stretch others.", "The remaining notes are on the crystal's structure and ground state.", "The gap in r²SCAN is typically 20 to 30% too narrow, by our tests."], "caution": "Some of these results are doubtful; see the notes after them.", "values": {"lines_allowed_by_symmetry": 63, "strongest_line_cm-1": 1519, "strongest_line_percent_of_area": 9, "strongest_line_efficiency_1e-9_per_cm_per_sr": 13, "total_efficiency_1e-9_per_cm_per_sr": 140, "lines": [{"frequency_cm-1": 45, "symmetry": "Ag", "area_percent_of_strongest": null, "kinetic_energy_and_motion": "Ba 45%, O 34%"}, {"frequency_cm-1": 50, "symmetry": "Ag", "area_percent_of_strongest": 17, "kinetic_energy_and_motion": "Ba 44%, O 30%, Zn 17%"}, {"frequency_cm-1": 73, "symmetry": "Ag", "area_percent_of_strongest": 13, "kinetic_energy_and_motion": "Ba 86%"}, {"frequency_cm-1": 82, "symmetry": "Ag", "area_percent_of_strongest": 25, "kinetic_energy_and_motion": "Ba 41%, Zn 27%, O 25%"}, {"frequency_cm-1": 95, "symmetry": "Ag", "area_percent_of_strongest": 18, "kinetic_energy_and_motion": "Ba 46%, O 33%"}, {"frequency_cm-1": 98, "symmetry": "Ag", "area_percent_of_strongest": 7, "kinetic_energy_and_motion": "Ba 51%, O 33%"}, {"frequency_cm-1": 103, "symmetry": "Ag", "area_percent_of_strongest": 40, "kinetic_energy_and_motion": "Ba 72%, O 20%"}, {"frequency_cm-1": 107, "symmetry": "Ag", "area_percent_of_strongest": 20, "kinetic_energy_and_motion": "Ba 51%, O 42%"}, {"frequency_cm-1": 113, "symmetry": "Ag", "area_percent_of_strongest": 29, "kinetic_energy_and_motion": "Ba 45%, O 37%"}, {"frequency_cm-1": 119, "symmetry": "Ag", "area_percent_of_strongest": 31, "kinetic_energy_and_motion": "O 67%, Ba 17%, B 15%"}, {"frequency_cm-1": 123, "symmetry": "Ag", "area_percent_of_strongest": 25, "kinetic_energy_and_motion": "O 68%, B 16%, Ba 16%"}, {"frequency_cm-1": 127, "symmetry": "Ag", "area_percent_of_strongest": 68, "kinetic_energy_and_motion": "O 70%, B 17%"}, {"frequency_cm-1": 133, "symmetry": "Ag", "area_percent_of_strongest": 6, "kinetic_energy_and_motion": "O 66%"}, {"frequency_cm-1": 138, "symmetry": "Ag", "area_percent_of_strongest": 53, "kinetic_energy_and_motion": "O 59%, Ba 16%"}, {"frequency_cm-1": 145, "symmetry": "Ag", "area_percent_of_strongest": 12, "kinetic_energy_and_motion": "O 44%, Zn 34%"}, {"frequency_cm-1": 148, "symmetry": "Ag", "area_percent_of_strongest": 55, "kinetic_energy_and_motion": "O 72%, B 16%"}, {"frequency_cm-1": 150, "symmetry": "Ag", "area_percent_of_strongest": 23, "kinetic_energy_and_motion": "O 66%, B 16%"}, {"frequency_cm-1": 169, "symmetry": "Ag", "area_percent_of_strongest": 13, "kinetic_energy_and_motion": "O 84%; turns B₃O₆ groups"}, {"frequency_cm-1": 181, "symmetry": "Ag", "area_percent_of_strongest": 7, "kinetic_energy_and_motion": "O 85%; bends B₃O₆ groups"}, {"frequency_cm-1": 191, "symmetry": "Ag", "area_percent_of_strongest": 5, "kinetic_energy_and_motion": "O 79%, Zn 17%; bends B₃O₆ groups"}, {"frequency_cm-1": 224, "symmetry": "Ag", "area_percent_of_strongest": 44, "kinetic_energy_and_motion": "O 91%; bends B₃O₆ groups"}, {"frequency_cm-1": 232, "symmetry": "Ag", "area_percent_of_strongest": 43, "kinetic_energy_and_motion": "O 91%; bends B₃O₆ groups"}, {"frequency_cm-1": 240, "symmetry": "Ag", "area_percent_of_strongest": 12, "kinetic_energy_and_motion": "O 53%, Zn 37%"}, {"frequency_cm-1": 254, "symmetry": "Ag", "area_percent_of_strongest": 8, "kinetic_energy_and_motion": "O 50%, Zn 40%"}, {"frequency_cm-1": 286, "symmetry": "Ag", "area_percent_of_strongest": 21, "kinetic_energy_and_motion": "O 77%; turns B₃O₆ groups"}, {"frequency_cm-1": 296, "symmetry": "Ag", "area_percent_of_strongest": 1, "kinetic_energy_and_motion": "O 88%; bends B₃O₆ groups"}, {"frequency_cm-1": 315, "symmetry": "Ag", "area_percent_of_strongest": 66, "kinetic_energy_and_motion": "O 89%"}, {"frequency_cm-1": 394, "symmetry": "Ag", "area_percent_of_strongest": 23, "kinetic_energy_and_motion": "O 98%; bends B₃O₆ groups"}, {"frequency_cm-1": 396, "symmetry": "Ag", "area_percent_of_strongest": 22, "kinetic_energy_and_motion": "O 98%; bends B₃O₆ groups"}, {"frequency_cm-1": 446, "symmetry": "Ag", "area_percent_of_strongest": 2, "kinetic_energy_and_motion": "O 90%; bends B₃O₆ groups"}, {"frequency_cm-1": 459, "symmetry": "Ag", "area_percent_of_strongest": 2, "kinetic_energy_and_motion": "O 88%; bends B₃O₆ groups"}, {"frequency_cm-1": 480, "symmetry": "Ag", "area_percent_of_strongest": 12, "kinetic_energy_and_motion": "O 79%, B 21%; bends B₃O₆ groups"}, {"frequency_cm-1": 480, "symmetry": "Ag", "area_percent_of_strongest": 12, "kinetic_energy_and_motion": "O 79%, B 21%; bends B₃O₆ groups"}, {"frequency_cm-1": 553, "symmetry": "Ag", "area_percent_of_strongest": 6, "kinetic_energy_and_motion": "O 80%; bends B₃O₆ groups"}, {"frequency_cm-1": 574, "symmetry": "Ag", "area_percent_of_strongest": 7, "kinetic_energy_and_motion": "O 79%; bends B₃O₆ groups"}, {"frequency_cm-1": 603, "symmetry": "Ag", "area_percent_of_strongest": 27, "kinetic_energy_and_motion": "O 68%, B 32%; bends B₃O₆ groups"}, {"frequency_cm-1": 613, "symmetry": "Ag", "area_percent_of_strongest": 17, "kinetic_energy_and_motion": "O 72%, B 28%; bends B₃O₆ groups"}, {"frequency_cm-1": 632, "symmetry": "Ag", "area_percent_of_strongest": 80, "kinetic_energy_and_motion": "O 74%, B 26%; bends B₃O₆ groups"}, {"frequency_cm-1": 658, "symmetry": "Ag", "area_percent_of_strongest": 2, "kinetic_energy_and_motion": "B 85%; bends B₃O₆ groups"}, {"frequency_cm-1": 668, "symmetry": "Ag", "area_percent_of_strongest": 1, "kinetic_energy_and_motion": "B 86%; bends B₃O₆ groups"}, {"frequency_cm-1": 684, "symmetry": "Ag", "area_percent_of_strongest": 6, "kinetic_energy_and_motion": "B 83%, O 17%; bends B₃O₆ groups"}, {"frequency_cm-1": 689, "symmetry": "Ag", "area_percent_of_strongest": 3, "kinetic_energy_and_motion": "B 85%, O 15%; bends B₃O₆ groups"}, {"frequency_cm-1": 708, "symmetry": "Ag", "area_percent_of_strongest": 2, "kinetic_energy_and_motion": "O 75%, B 25%; bends B₃O₆ groups"}, {"frequency_cm-1": 737, "symmetry": "Ag", "area_percent_of_strongest": 23, "kinetic_energy_and_motion": "B 63%, O 37%; bends B₃O₆ groups"}, {"frequency_cm-1": 757, "symmetry": "Ag", "area_percent_of_strongest": 8, "kinetic_energy_and_motion": "B 68%, O 32%; bends B₃O₆ groups"}, {"frequency_cm-1": 776, "symmetry": "Ag", "area_percent_of_strongest": 31, "kinetic_energy_and_motion": "O 99%"}, {"frequency_cm-1": 793, "symmetry": "Ag", "area_percent_of_strongest": 44, "kinetic_energy_and_motion": "O 93%; stretches B–O symmetrically"}, {"frequency_cm-1": 969, "symmetry": "Ag", "area_percent_of_strongest": "<1", "kinetic_energy_and_motion": "O 86%; stretches B–O"}, {"frequency_cm-1": 971, "symmetry": "Ag", "area_percent_of_strongest": "<1", "kinetic_energy_and_motion": "O 86%; stretches B–O"}, {"frequency_cm-1": 983, "symmetry": "Ag", "area_percent_of_strongest": "<1", "kinetic_energy_and_motion": "O 86%; stretches B–O"}, {"frequency_cm-1": 988, "symmetry": "Ag", "area_percent_of_strongest": "<1", "kinetic_energy_and_motion": "O 88%; stretches B–O"}, {"frequency_cm-1": 1120, "symmetry": "Ag", "area_percent_of_strongest": "<1", "kinetic_energy_and_motion": "B 52%, O 48%; stretches B–O antisymmetrically"}, {"frequency_cm-1": 1159, "symmetry": "Ag", "area_percent_of_strongest": "<1", "kinetic_energy_and_motion": "B 53%, O 47%; stretches B–O antisymmetrically"}, {"frequency_cm-1": 1231, "symmetry": "Ag", "area_percent_of_strongest": 2, "kinetic_energy_and_motion": "B 66%, O 34%; stretches B–O"}, {"frequency_cm-1": 1232, "symmetry": "Ag", "area_percent_of_strongest": 2, "kinetic_energy_and_motion": "B 67%, O 33%; stretches B–O"}, {"frequency_cm-1": 1261, "symmetry": "Ag", "area_percent_of_strongest": 1, "kinetic_energy_and_motion": "B 66%, O 34%; stretches B–O"}, {"frequency_cm-1": 1306, "symmetry": "Ag", "area_percent_of_strongest": "<1", "kinetic_energy_and_motion": "B 67%, O 33%; stretches B–O"}, {"frequency_cm-1": 1376, "symmetry": "Ag", "area_percent_of_strongest": 4, "kinetic_energy_and_motion": "B 73%, O 27%; stretches B–O"}, {"frequency_cm-1": 1413, "symmetry": "Ag", "area_percent_of_strongest": 12, "kinetic_energy_and_motion": "B 72%, O 28%; stretches B–O"}, {"frequency_cm-1": 1418, "symmetry": "Ag", "area_percent_of_strongest": 9, "kinetic_energy_and_motion": "B 72%, O 28%; stretches B–O"}, {"frequency_cm-1": 1421, "symmetry": "Ag", "area_percent_of_strongest": "<1", "kinetic_energy_and_motion": "B 72%, O 28%; stretches B–O"}, {"frequency_cm-1": 1519, "symmetry": "Ag", "area_percent_of_strongest": 100, "kinetic_energy_and_motion": "B 75%, O 25%; stretches B–O"}, {"frequency_cm-1": 1532, "symmetry": "Ag", "area_percent_of_strongest": 11, "kinetic_energy_and_motion": "B 75%, O 25%; stretches B–O"}], "optical_modes_by_where_symmetry_allows_them": {"Raman": "63Ag", "infrared": "60Au"}, "mean_electronic_permittivity": 2.76}, "structure": {"cell": {"a": 7.163, "b": 7.203, "c": 11.794, "alpha": 96.45, "beta": 94.33, "gamma": 119.74}, "sites": [["Ba", "2i", 0.1544, 0.3182, 0.4467], ["Ba", "2i", 0.2364, 0.4192, 0.7915], ["Zn", "2i", 0.3927, 0.8626, 0.086], ["B", "2i", 0.1226, 0.0488, 0.132], ["B", "2i", 0.1338, 0.8232, 0.8811], ["B", "2i", 0.2498, 0.4292, 0.1238], ["B", "2i", 0.2501, 0.9204, 0.3753], ["B", "2i", 0.3615, 0.8275, 0.6299], ["B", "2i", 0.4957, 0.2167, 0.6308], ["O", "2i", 0.0387, 0.3879, 0.1279], ["O", "2i", 0.0537, 0.8904, 0.3813], ["O", "2i", 0.0888, 0.9861, 0.8679], ["O", "2i", 0.1477, 0.8778, 0.1267], ["O", "2i", 0.1948, 0.6301, 0.6276], ["O", "2i", 0.2894, 0.2601, 0.1345], ["O", "2i", 0.2943, 0.7512, 0.3713], ["O", "2i", 0.3303, 0.0062, 0.6373], ["O", "2i", 0.3374, 0.86, 0.9054], ["O", "2i", 0.4127, 0.6174, 0.1072], ["O", "2i", 0.4266, 0.1296, 0.3756], ["O", "2i", 0.4612, 0.3799, 0.6265]], "relaxed_in": "r²SCAN", "starting_structure": "a measured one from the Crystallography Open Database"}, "ground_state": {"method": "r²SCAN", "program": "dft", "energy_above_hull_meV_per_atom": 11, "magnetic_order": "none"}, "notes_on_the_results": {"notes": ["Its lines under 50 cm⁻¹ aren't counted among the strongest, in the shares or in the efficiencies. They lie close to the laser's own line, and their areas go nearly as the inverse square of an unsure frequency. As calculated, and in percent of the strongest line above 50 cm⁻¹, the area is 21 at 45 cm⁻¹.", "The line at 632 cm⁻¹ is 80% as strong as the strongest, so a small error could make them change places.", "In the vibration at 1519 cm⁻¹, with the largest move of an atom taken as 0.1 Å, the first-order changes of length include −0.06 to +0.15 Å for B–O (1.32 to 1.41 Å long, and changing most at 1.33) and −0.03 to −0.01 Å for Zn–O (1.88 to 2.13 Å long, and changing most at 1.88).", "For the three strongest lines above 50 cm⁻¹, the sites with at least 15% of the kinetic energy are: B3 (19%) and B1 (18%) in the Ag line at 1519 cm⁻¹; O2 (23%), O12 (23%) and O5 (22%) in the Ag line at 632 cm⁻¹; O6 (18%) in the Ag line at 127 cm⁻¹. An element's sites are numbered in the structure's order.", "A separate calculation of its harmonic spectrum, by frozen waves, found no imaginary mode at its own wavevectors."]}, "run_times": {"this_property": ["r²SCAN DFPT Γ-point phonons, permittivity and Born charges with their ground state (42 atoms, 24 k-points, further k-points of its own for the field's response): 2.4 min on 16 vCPUs (AMD EPYC).", "r²SCAN DFPT Raman tensors and χ⁽²⁾ with their ground state (42 atoms, 18 k-points, further k-points of its own for the field's response): 4.8 min on 16 vCPUs (Intel Xeon).", "Together these used 1.9 vCPU-hours."]}}